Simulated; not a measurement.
{"formula": "Ba2InAl4Ge3", "space_group": "P-4m2", "property": "optical response and colour of a metal", "method": {"name": "r²SCAN", "program": "dft", "known_error": "In our tests on 21 metals, its reflectance near 633 nm missed the measured one by 4 percentage points in the median, but by 19 to 28 in copper, TiN and AuAl₂, and in an earlier test by 38 in VN."}, "notes": ["The spectrum is that of independent particles, without local fields or spin–orbit coupling. The free electrons' damping isn't calculated, but taken as 0.1 eV. The transitions between bands are smeared by 0.1 eV, and their lifetimes, which would smooth peaks and dips, are left out.", "A reflectance is a flat surface's at normal incidence, and the colour is that of its mirror reflection in daylight. They and ε are means over polarisations. The film is free-standing and has that mean ε, and the sunlight is AM1.5G. The sphere is far smaller than the wavelength, and a value for a range is a mean over photon energy. The dip is the lowest clear local minimum from 390 to 750 nm, and its place is only rough.", "The lowest plasmon is taken as the first energy at which ε₁ rises through zero with an ε₂ under 2, or under 5 if that zero is sharp. The strongest peak of energy loss can lie far higher. Over 8 eV ε₁ often grazes zero, so the plasmon can be many eV wide, and another zero could have counted. Its energy hasn't been tested against measurement."], "values": {"unscreened_plasma_energy_of_free_electrons_eV": 4.78, "least_unscreened_plasma_energy_over_polarisations_eV": 1.31, "polarisation_of_plasmon_and_onset": "across c", "lowest_plasmon_eV": 12.31, "interband_onset_eV": null, "reflectance_percent": {"450 nm": 57, "550 nm": 57, "633 nm": 56, "650 nm": 56}, "permittivity_at_633_nm": {"ε1": 3.3, "ε2": 22}, "dip_in_reflectance": {"wavelength_nm": 700, "reflectance_percent": 55}, "interband_ε2": {"0.5 eV": 46, "0.75 eV": 32, "1 eV": 27, "1.25 eV": 22, "1.5 eV": 19, "2 eV": 22, "3 eV": 19, "5 eV": 5.6}, "colour_CIELAB": {"L*": 80, "a*": 0, "b*": 0, "C*": 1}, "sunlight_absorbed_by_an_opaque_piece_percent": 39, "daylight_through_a_10_nm_film_percent": 19, "width_of_hyperbolic_range_eV": 0.16, "absorption_of_a_small_sphere_in_water_um2_per_um3": {"400 to 700 nm": 12, "700 to 1350 nm": 4.7}, "mean_interband_ε2_from_800_to_2500_nm": 27}, "structure": {"cell": {"a": 4.823, "c": 10.325}, "sites": [["Ba", "2g", 0, 0.5, 0.2484], ["In", "1a", 0, 0, 0], ["Al", "1c", 0.5, 0.5, 0.5], ["Al", "1d", 0, 0, 0.5], ["Al", "2g", 0, 0.5, 0.8716], ["Ge", "1b", 0.5, 0.5, 0], ["Ge", "2g", 0, 0.5, 0.6169]], "relaxed_in": "r²SCAN", "starting_structure": "a calculated one from the Alexandria database"}, "ground_state": {"method": "r²SCAN", "program": "dft", "energy_above_hull_meV_per_atom": 130, "magnetic_order": "none"}, "notes_on_the_results": {"notes": ["The free electrons' plasma energy is 4.78 eV (5.8 across c and 1.3 along c). The plasmon is given for light polarised across c, where the crystal conducts best. With the transitions between bands, the lowest plasmon lies at 12.31 eV, where that polarisation's ε₁ rises through zero and ε₂, with the free electrons' part, is 0.30.", "For light polarised across c, the ε₂ of the transitions between bands is already over 1 at 0.3 eV, the lowest energy that is looked at, so no onset is given. A clear window, in which it stays under 1 just above the plasmon, is looked for only where the plasmon lies under 5 eV.", "At 633 nm, by axis, ε is −4.3 + 22i across c and 18 + 23i along c. Depending on the polarisation, it reflects 59% across c and 51% along c, a contrast of 8 points.", "The absorption of a small sphere of it in water has no strong, clear peak between 0.5 and 5 eV, but rises to 78 μm² per μm³ by 5 eV. The sphere's plasmon needs ε₁ near −3.5 and a small ε₂.", "From 0.48 eV to 0.64 eV the crystal is hyperbolic: ε₁ is negative for one polarisation and positive for another, and in both larger in size than ε₂. The loss matters least at 0.56 eV, where ε is −93 + 70i across c and 24 + 21i along c. Its lower end is set by the positive ε₁, and just beyond it ε is 21 + 22i along c. Its upper end is set by the positive ε₁, and just beyond it ε is 23 + 24i along c."]}, "run_times": {"this_property": ["r²SCAN single point with independent-particle optics (10 atoms, 294 k-points, 147-point k-mesh for the optics, 124 bands, k·p interpolation between the k-points): 65 s on 4 vCPUs (Intel Xeon)."]}}